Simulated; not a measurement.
{"conductor": "Ag (fcc)", "space_group": "Fm-3m (225)", "shape": "a free-standing wire along [111]", "atoms_in_the_bare_cut's_repeat": "Ag55", "nominal_diameter_nm_at_r²SCAN's_lattice": 1.31, "series": ["The wires of Ag (fcc) along [111]", "Conductors' bare wires of about 1.25 nm in diameter"], "about": "The ballistic conductance counts the channels that are open along the current, with the atoms at rest. It's the most that this perfect periodic structure could pass, with ideal contacts, and isn't a resistivity: a real line conducts far less once it's longer than a mean free path, and roughness can scatter its surface's states most.", "method": "Plane-wave PAW DFT in VASP, in r²SCAN, PBEsol and RPBE, at 450 eV, with the datasets Ag, about 11 Å of vacuum and no dipole correction. The structure is r²SCAN's, and in PBEsol and RPBE it's scaled evenly to that method's own bulk volume, without being relaxed again. The self-consistent run, which gives the work function, has a Gaussian smearing of 0.06 eV, and k-points that span 60 Å or more. In its fixed potential we took the bands and their slopes at 27 k-points in r²SCAN, on a mesh that is 3 times as fine near the Fermi level. Our own script then continued each level linearly across its cell of that mesh, found the chemical potential at 300 K, and averaged the number of open channels over the electrons' energies. The bulk's values are calculated likewise, along the same direction. The nominal diameter and cross-section are those of a cylinder that holds the conductor's atoms at the bulk's mean volume for an atom. The excess energy is at 0 K, over as much of the bulk crystal as its atoms make. 1 fΩ m² is 10⁻¹⁵ Ω m², and one quantum is 77.5 µS.", "structure_found_by": "Of the round cuts of about this diameter through the crystal, we took the one that breaks the fewest bonds for its girth, by a count of bonds and not by DFT. It keeps r²SCAN's bulk lattice along its axis, in the shortest repeat. PBEsol relaxed all its atoms, both as cut and from a shaken start with no symmetry. The shaken one ended no lower, to within 14 meV, so r²SCAN then relaxed the other. Longer repeats and other packings weren't searched, so it needn't be the lowest form, and a real wire might reconstruct or break up. r²SCAN's relaxation has 0.1 eV of smearing, and k-points that span 40 Å or more. With those it also tried a start with parallel moments and one with mixed signs. No moment of 0.1 μB stayed that lowers the cell by 3 meV, so the final runs start with no spin.", "tests": "Our sums gave free electrons' exact conductance within 1% in one, two and three dimensions, but they can miscount at a node or a small gap, usually upwards, unless the mesh there is very fine. Several metals' bulk conductances are within about 1% of those that a second code, our DFT code, gave by another method, and CoSi's and CuAl2's within 3%. A finer mesh moved most tested bulks' by at most about 1%. In six wires, of Cu, Ru, Mo, NiAl, CoSi and NbAs, a cutoff of 600 eV, 5 Å more vacuum or denser k-points in the self-consistent run moved r²SCAN's conductance by at most 1.3%, its excess energy by 0.2% and its work function by 0.09 eV (2%). Two other settings matter more. ", "lab_check": "The conductance hasn't been checked against measurements. The work functions missed our check, on 24 clean faces of ten elements, in films of 1.5 nm or more, against Derry, Kern and Worth's recommended values (as arXiv:1902.07811 quotes them). On average r²SCAN's were 0.28 eV (5.9%) off, PBEsol's 0.20 eV (4.2%) and RPBE's 0.41 eV (8.7%), mostly too low, where our mark was 5%. Their changes between faces were 38 to 43% off, against a mark of 35%, though about 89% had the right sign.", "results": {"r²SCAN": {"ballistic_conductance_along": {"[111]": {"in_quanta_of_2e2_over_h": 8.28, "per_area_of_the_cross_section_per_fOhm_m2": 0.48, "the_bulk's_per_fOhm_m2": 0.865, "over_the_bulk's": 0.554, "quanta_with_the_chemical_potential_shifted_by_eV": {"-0.2": 9.66, "-0.1": 8.92, "+0.1": 11.3, "+0.2": 10.2}, "conductivity_over_the_bulk's_if_all_states_had_one_lifetime": 0.33}}, "density_of_states_at_the_chemical_potential_per_eV_and_atom_of_the_conductor": 0.28, "the_bulk's_density_of_states": 0.258, "work_function_eV": 4.13, "excess_energy_eV_per_atom": 0.37, "excess_energy_per_nominal_surface_J_m2": 1.12}, "PBEsol": {"lengths_scaled_by": 0.9872, "ballistic_conductance_along": {"[111]": {"in_quanta_of_2e2_over_h": 8.42, "per_area_of_the_cross_section_per_fOhm_m2": 0.5, "the_bulk's_per_fOhm_m2": 0.881, "over_the_bulk's": 0.568, "quanta_with_the_chemical_potential_shifted_by_eV": {"-0.2": 10.0, "-0.1": 9.38, "+0.1": 11.5, "+0.2": 10.1}, "conductivity_over_the_bulk's_if_all_states_had_one_lifetime": 0.336}}, "density_of_states_at_the_chemical_potential_per_eV_and_atom_of_the_conductor": 0.308, "the_bulk's_density_of_states": 0.262, "work_function_eV": 4.29, "excess_energy_eV_per_atom": 0.396, "excess_energy_per_nominal_surface_J_m2": 1.23}, "RPBE": {"lengths_scaled_by": 1.0253, "ballistic_conductance_along": {"[111]": {"in_quanta_of_2e2_over_h": 7.41, "per_area_of_the_cross_section_per_fOhm_m2": 0.408, "the_bulk's_per_fOhm_m2": 0.826, "over_the_bulk's": 0.494, "quanta_with_the_chemical_potential_shifted_by_eV": {"-0.2": 9.16, "-0.1": 9.1, "+0.1": 10.8, "+0.2": 10.3}, "conductivity_over_the_bulk's_if_all_states_had_one_lifetime": 0.294}}, "density_of_states_at_the_chemical_potential_per_eV_and_atom_of_the_conductor": 0.279, "the_bulk's_density_of_states": 0.284, "work_function_eV": 4.0, "excess_energy_eV_per_atom": 0.238, "excess_energy_per_nominal_surface_J_m2": 0.68}}, "agreement_on_the_conductance_per_area": {"[111]": {"range_across_methods_as_percent_of_their_mean": 20, "it_is": "below the bulk's in every method"}}, "inside_the_wire": {"about": "In r²SCAN. The shares of the conductance along [111] weigh each state by its projections on the atoms' spheres, which favour d orbitals.", "a_bond_joins_atoms_of_the_ideal_cut_within_A": 3.48, "percent_of_the_bulk's_bonds_lost": 22, "mean_change_in_a_bond's_length_percent": -0.9, "widest_distance_across_between_nuclei_A": 11.8, "percent_of_atoms_that_lost_a_bond": 65, "percent_of_the_conductance_on_those": 64}, "structure_in_r²SCAN": {"repeat_A": [[7.1102, 0.0, 0.0]], "currents'_directions": {"[111]": [1.0, 0.0, 0.0]}, "atoms_A": [["Ag", 0.0, 5.775, 10.003], ["Ag", 4.746, 6.613, 11.454], ["Ag", 2.364, 4.937, 8.552], ["Ag", 2.364, 7.45, 10.003], ["Ag", 4.746, 4.1, 10.003], ["Ag", 4.746, 6.612, 8.552], ["Ag", 2.364, 4.938, 11.453], ["Ag", 0.0, 8.274, 11.445], ["Ag", 0.0, 3.276, 8.56], ["Ag", 0.0, 5.775, 7.118], ["Ag", 0.0, 5.775, 12.887], ["Ag", 0.0, 8.274, 8.56], ["Ag", 0.0, 3.276, 11.445], ["Ag", 4.71, 4.124, 7.143], ["Ag", 2.4, 7.426, 12.862], ["Ag", 4.71, 9.078, 10.003], ["Ag", 2.4, 2.472, 10.002], ["Ag", 2.4, 7.426, 7.143], ["Ag", 4.71, 4.124, 12.863], ["Ag", 2.378, 10.023, 11.427], ["Ag", 2.378, 2.417, 7.035], ["Ag", 4.732, 9.133, 12.97], ["Ag", 4.732, 1.527, 8.578], ["Ag", 4.732, 6.666, 14.394], ["Ag", 2.378, 10.023, 8.579], ["Ag", 2.378, 4.884, 5.611], ["Ag", 4.732, 1.527, 11.426], ["Ag", 2.378, 4.884, 14.393], ["Ag", 4.732, 6.666, 5.612], ["Ag", 2.378, 2.418, 12.969], ["Ag", 4.732, 9.132, 7.036], ["Ag", 0.017, 3.263, 5.652], ["Ag", -0.017, 8.287, 14.353], ["Ag", 0.017, 10.799, 10.003], ["Ag", -0.017, 0.751, 10.003], ["Ag", -0.017, 8.287, 5.652], ["Ag", 0.017, 3.263, 14.353], ["Ag", 0.0, 10.719, 12.856], ["Ag", 0.0, 0.831, 7.149], ["Ag", 0.0, 5.775, 4.295], ["Ag", 0.0, 5.775, 15.71], ["Ag", 0.0, 10.718, 7.149], ["Ag", 0.0, 0.832, 12.856], ["Ag", 2.318, 9.868, 14.226], ["Ag", 4.792, 11.479, 11.435], ["Ag", 4.792, 1.682, 5.779], ["Ag", 2.318, 0.071, 8.57], ["Ag", 4.792, 4.164, 4.347], ["Ag", 2.318, 7.386, 15.658], ["Ag", 4.792, 11.479, 8.57], ["Ag", 2.318, 0.071, 11.435], ["Ag", 2.318, 9.868, 5.78], ["Ag", 2.318, 7.386, 4.347], ["Ag", 4.792, 4.164, 15.658], ["Ag", 4.792, 1.682, 14.225]]}, "run_times": ["r²SCAN relaxation of a bulk crystal, in VASP (1 atoms): 16 s on 16 vCPUs (Intel Xeon).", "r²SCAN bands of a bulk crystal, in VASP (1 atoms): 154 s on 16 vCPUs (AMD EPYC).", "PBEsol relaxation of a bulk crystal, in VASP, 2 runs (1 atoms): 5 to 8 s each on 16 vCPUs (Intel Xeon).", "PBEsol bands of a bulk crystal, in VASP (1 atoms): 69 s on 16 vCPUs (AMD EPYC).", "RPBE relaxation of a bulk crystal, in VASP, 2 runs (1 atoms): 6 to 12 s each on 16 vCPUs (Intel Xeon).", "RPBE bands of a bulk crystal, in VASP (1 atoms): 113 s on 16 vCPUs (Intel Xeon).", "PBEsol relaxation of a wire, in VASP, 2 runs (55 atoms): 1,623 to 1,827 s each on 32 vCPUs (AMD EPYC).", "r²SCAN relaxation of a wire, in VASP (55 atoms): 2,124 s on 32 vCPUs (AMD EPYC).", "r²SCAN single point of a wire, in VASP, 2 runs (55 atoms): 2,408 to 4,328 s each on 32 vCPUs (AMD EPYC, Intel Xeon).", "r²SCAN bands of a wire, in VASP (55 atoms): 15,777 s on 32 vCPUs (Intel Xeon).", "r²SCAN single point of a bulk crystal, in VASP (1 atoms): 55 s on 16 vCPUs (Intel Xeon).", "PBEsol bands of a wire, in VASP (55 atoms): 9,849 s on 32 vCPUs (Intel Xeon).", "PBEsol single point of a bulk crystal, in VASP (1 atoms): 23 s on 16 vCPUs (Intel Xeon).", "RPBE bands of a wire, in VASP (55 atoms): 4,852 s on 32 vCPUs (AMD EPYC).", "RPBE single point of a bulk crystal, in VASP (1 atoms): 54 s on 16 vCPUs (AMD EPYC)."]}